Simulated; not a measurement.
{"formula": "NbMnRuZn", "space_group": "F-43m", "property": "relaxed structure and formation energy", "method": {"name": "r²SCAN", "program": "dft", "known_error": "On magnetic metals in our tests, it missed measured formation enthalpies by 0.08 eV per atom and volumes by 2% on average. Its competing phases and elements may have used any of our builds. Put on one zero, their energies agreed within 0.13 meV per atom in nine of ten, but about one magnetic run in fifty ended in another state."}, "notes": ["A learned potential took the relaxation's first steps, and DFT finished it. No distortion of lower symmetry was looked for, except any that an order of spins or orbitals brings, so the crystal may be unstable against one.", "The hull is built from a list of measured and predicted phases of these elements, in the same method. Most of those were relaxed by a learned potential and then loosely by DFT, which in a few left the potential's cell as it was.", "In our tests the cohesive energies of 22 transition metals missed by 0.4 eV per atom on average, and a compound carries its elements' errors in proportion.", "The states at the Fermi level are averaged over about 0.1 eV.", "Our list of phases has no other structure of this formula, so none was compared.", "r²SCAN can give a metal moments that are too large, or that the real one lacks, and can choose the wrong order."], "caution": "Some of these results are doubtful; see the notes after them.", "values": {"formation_energy_eV_per_atom": -0.195, "energy_above_hull_meV_per_atom": 51, "cohesive_energy_eV_per_atom": 4.55, "band_gap_eV": 0.0, "states_at_fermi_level_per_eV_per_atom": 0.59, "unenhanced_sommerfeld_coefficient_mJ_per_K2_per_mol_of_atoms": 1.38, "density_g_per_cm3": 8.94, "volume_Å3_per_atom": 14.59, "magnetic_order": "antiferromagnetic", "kind_of_order_is_decided_in_this_method": true, "net_moment_μB_per_formula_unit": 0.0, "dimensions_of_bonding": 3, "is_polar": false, "nearest_neighbours_Å": {"Mn–Zn": 2.67, "Nb–Mn": 2.67, "Nb–Ru": 2.67}, "neighbours": {"Nb": "4 Mn at 2.67 Å, 4 Ru at 2.67 Å and 6 Zn at 3.08 Å", "Mn": "4 Zn at 2.67 Å, 4 Nb at 2.67 Å and 6 Ru at 3.08 Å", "Ru": "4 Nb at 2.67 Å, 4 Zn at 2.67 Å and 6 Mn at 3.08 Å", "Zn": "4 Mn at 2.67 Å, 4 Ru at 2.67 Å and 6 Nb at 3.08 Å"}, "lowest_mixture_of_other_formulas": [{"formula": "NbZn2", "space_group": "P6_3/mmc", "share_of_atoms": 0.375, "formation_energy_eV_per_atom": -0.232, "structure_is_from": "the Materials Project"}, {"formula": "NbMnRu2", "space_group": "Fm-3m", "share_of_atoms": 0.375, "formation_energy_eV_per_atom": -0.312, "structure_is_from": "the Materials Project"}, {"formula": "Mn3Ru", "space_group": "P4/mmm", "share_of_atoms": 0.208, "formation_energy_eV_per_atom": -0.151, "structure_is_from": "our own calculations"}, {"formula": "Nb3Ru", "space_group": "P4/mmm", "share_of_atoms": 0.042, "formation_energy_eV_per_atom": -0.247, "structure_is_from": "OQMD"}], "energy_above_that_mixture_meV_per_atom": 51}, "structure": {"cell": {"a": 6.158}, "sites": [["Nb", "4a", 0, 0, 0], ["Mn", "4c", 0.25, 0.25, 0.25], ["Ru", "4d", 0.75, 0.75, 0.75], ["Zn", "4b", 0.5, 0.5, 0.5]], "relaxed_in": "r²SCAN", "before_relaxation": {"source": "a calculated one from the Open Quantum Materials Database", "space_group": "F-43m", "cell": {"a": 6.129}, "sites": [["Nb", "4a", 0, 0, 0], ["Mn", "4c", 0.25, 0.25, 0.25], ["Ru", "4d", 0.75, 0.75, 0.75], ["Zn", "4b", 0.5, 0.5, 0.5]]}}, "notes_on_the_results": {"notes": ["The formation energy is relative to bcc Nb, antiferromagnetic δ-Mn (lower in r²SCAN than its usual form), hcp Ru and hcp Zn.", "In its magnetic order, a distortion strains the crystal by up to 0.5% and shifts atoms by up to 0.02 Å, which is averaged out in the structure that is given."]}, "run_times": {"relaxation_and_ground_state": ["The learned potential PET-OMat, first guess at the structure, which DFT may not use (4 atoms): 7 s on 4 vCPUs (AMD EPYC).", "r²SCAN single point (4 atoms, 6×6×6 k-mesh, spin-polarised): 12 s on 4 vCPUs (Intel Xeon).", "r²SCAN relaxation (4 atoms, 9×9×9 k-mesh, spin-polarised, 5 steps): 14 s on 4 vCPUs (Intel Xeon).", "r²SCAN relaxation, 3 runs (spin-polarised): from 10 s (8 atoms, 392 k-points, 6 steps) to 15 s (4 atoms, 15×15×15 k-mesh, 5 steps) on 16 vCPUs, summing to 36 s.", "r²SCAN single point, 6 runs (spin-polarised, light settings): from 7 s (4 atoms, 8×8×8 k-mesh) to 32 s (16 atoms, 128 k-points) on 4 vCPUs (Intel Xeon), summing to 94 s.", "r²SCAN single point (8 atoms, 864 k-points, spin-polarised): 7 s on 16 vCPUs (AMD EPYC).", "r²SCAN single point with band energies (8 atoms, 864 k-points, bands at 229 k-points, spin-polarised): 12 s on 16 vCPUs (AMD EPYC).", "Together these used 23 vCPU-minutes."]}}